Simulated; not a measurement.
{"formula": "BaCa2Ga2Al2", "space_group": "R-3m", "property": "relaxed structure and formation energy", "method": {"name": "r²SCAN", "program": "dft", "known_error": "On alloys and other crystals with few anions or none in our tests, it missed measured formation enthalpies by 0.05 eV per atom and volumes by 1.5% on average. Its competing phases and elements may have used any of our builds. Put on one zero, their energies agreed within 0.13 meV per atom in nine of ten, but about one magnetic run in fifty ended in another state."}, "notes": ["A learned potential took the relaxation's first steps, and DFT finished it. No distortion of lower symmetry was looked for, except any that an order of spins or orbitals brings, so the crystal may be unstable against one.", "The hull is built from a list of measured and predicted phases of these elements, in the same method. Most of those were relaxed by a learned potential and then loosely by DFT, which in a few left the potential's cell as it was.", "The states at the Fermi level are averaged over about 0.1 eV.", "The formation energy is relative to bcc Ba, fcc Ca, α-Ga and fcc Al.", "Our list of phases has no other structure of this formula, so none was compared."], "structure": {"cell": {"a": 4.563, "c": 31.697}, "sites": [["Ba", "3a", 0, 0, 0], ["Ca", "6c", 0, 0, 0.1327], ["Ga", "6c", 0, 0, 0.2476], ["Al", "6c", 0, 0, 0.4121]], "relaxed_in": "r²SCAN", "before_relaxation": {"source": "a calculated one from the Alexandria database", "space_group": "R-3m", "cell": {"a": 4.59, "c": 31.761}, "sites": [["Ba", "3a", 0, 0, 0], ["Ca", "6c", 0, 0, 0.132], ["Ga", "6c", 0, 0, 0.2485], ["Al", "6c", 0, 0, 0.411]]}}, "values": {"formation_energy_eV_per_atom": -0.385, "energy_above_hull_meV_per_atom": 66, "cohesive_energy_eV_per_atom": 3.11, "band_gap_eV": 0.0, "states_at_fermi_level_per_eV_per_atom": 0.47, "unenhanced_sommerfeld_coefficient_mJ_per_K2_per_mol_of_atoms": 1.11, "density_g_per_cm3": 3.58, "volume_Å3_per_atom": 27.22, "magnetic_order": "none", "dimensions_of_bonding": 3, "is_polar": false, "nearest_neighbours_Å": {"Ga–Al": 2.64, "Ca–Ga": 3.03, "Ba–Al": 3.63}, "neighbours": {"Ba": "6 Al at 3.63 Å and 6 Ga at 3.79 Å", "Ca": "4 Ga (3 at 3.03 and 1 at 3.64 Å), 3 Al at 3.14 Å and 3 Ca at 3.40 Å", "Ga": "3 Al at 2.64 Å, 4 Ca (3 at 3.03 and 1 at 3.64 Å) and 3 Ba at 3.79 Å", "Al": "3 Ga at 2.64 Å, 3 Ca at 3.14 Å and 3 Ba at 3.63 Å"}, "lowest_mixture_of_other_formulas": [{"formula": "Ba4Ga2Al3", "space_group": "P6_3/mmc", "share_of_atoms": 0.321, "formation_energy_eV_per_atom": -0.398, "structure_is_from": "our own calculations"}, {"formula": "Ca3Ga3Al2", "space_group": "Cmcm", "share_of_atoms": 0.271, "formation_energy_eV_per_atom": -0.508, "structure_is_from": "Alexandria"}, {"formula": "Ca8Ga7", "space_group": "P2_13", "share_of_atoms": 0.241, "formation_energy_eV_per_atom": -0.519, "structure_is_by_analogy": true}, {"formula": "CaAl2", "space_group": "Fd-3m", "share_of_atoms": 0.166, "formation_energy_eV_per_atom": -0.363, "structure_is_from": "the Materials Project"}], "energy_above_that_mixture_meV_per_atom": 66}, "notes_on_the_results": {"notes": ["No moments survive from a start with parallel spins."]}, "run_times": {"relaxation_and_ground_state": ["The learned potential PET-MAD, first guess at the structure, which DFT may not use (7 atoms): 10 s on 4 vCPUs (Intel Xeon).", "r²SCAN single point, 4 runs (7 atoms): from 10 s (242 k-points, light settings) to 29 s (578 k-points) on 4 vCPUs (Intel Xeon), summing to 70 s.", "r²SCAN relaxation (7 atoms, 256 k-points, 5 steps): 7 s on 16 vCPUs (Intel Xeon).", "r²SCAN single point with band energies (7 atoms, 338 k-points, bands at 156 k-points): 7 s on 16 vCPUs (AMD EPYC).", "Together these used 9.1 vCPU-minutes."]}}